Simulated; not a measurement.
{"property": "binding of a point defect to a dislocation", "host": "InP", "host_structure": "zinc-blende", "dislocation": "30° Shockley partial", "burgers_vector": "1/6⟨112⟩, 2.41 Å long", "line": "⟨110⟩", "glide_plane": "{111}", "core": "In core", "form": "glide set, with its core atoms paired along the line", "defect": "P vacancy", "series": ["Substitutes for P, and its vacancy, at the 30° Shockley partial (In core) in InP, by defect", "P vacancy at the dislocations of InP, by dislocation"], "definition": "The defect's energy in the perfect crystal less that at its best place found at the core, each over the same cell without it, so that a positive value means attraction. The defect is defined by the atoms added and removed, and may take any shape. The main value has the Fermi level 65% of the way up each method's own gap, which is about as near to the middle as the clean cores stay neutral in HSE06, and on each side the charge that HSE06 makes stable there, among those found. The cores' own bands keep their filling.", "cell": "A periodic cell of 576 atoms, 16.7 Å long along the line, has two straight dislocations of opposite sign, joined by a ribbon of intrinsic stacking fault. Each lies 20 Å from the nearest other, and the cell was strained to cancel its mean stress, except along the line. The two cores are chemically unlike, and can carry opposite charges, which shifts each one's electrostatic potential. One dislocation takes the defect.", "method": "Plane-wave PAW DFT in our DFT code, at 0 K, with no vibrations or spin–orbit coupling. Every run has a cutoff of 330 eV (the middle of its fade, and below the program's default for many elements) and Gaussian smearing of 0.01 eV. r²SCAN relaxed the structures, at its own lattice. The values in HSE06 and a dielectric-dependent r²SCAN hybrid (10.3% exact exchange, which is 1/ε∞ in r²SCAN) are single points on those. Each supercell's energy follows our DFT code's search for lower electronic states, magnetic ones included. The reference is a perfect supercell of 576 atoms with the same length along the line. Forces are under 0.02 eV/Å, at the k-point (¼, ¼, ¼). Charged cells have Kumagai and Oba's correction, with r²SCAN's static permittivity (a mean of 12.7), and the two cells are aligned by the potential at the atoms farthest from the cores. A charge counts only where our own test finds its carriers bound to the defect, and not spread through the cell or along a core. A carrier that only a hybrid's own relaxation would trap is missed.", "search": "At the core the learned potential PET-MAD made 68 relaxations, from unlike sites and from random leaps. At each charge of the main search another learned potential relaxed 48 starts. In 128 more in all, a neighbour had filled the vacancy. DFT relaxed 29 structures: the lowest of those and some sites picked for their strain or bonding, and at other charges its own lowest and some with a bond opened. The perfect crystal was searched likewise, with 29 in DFT.", "known_errors": "This kind of calculation missed its small check against measurements. In Si, r²SCAN binds neutral O 44% and neutral B 90% more strongly than measured, and neutral Au 53% more weakly, though measurements average over sites. A weaker check of sites, mostly against images of nitride alloys, passed with 9 of 10: in eight cases in GaN, AlN and diamond (four from one experiment) r²SCAN puts the solute on the observed side of the core, as its size alone would, and in GaN it picks the dislocation that gathers more Al, but not the one that gathers more Mg. Binding energies in other hosts, and the charge levels, are unchecked. In 15 repeats, a cell with 1.8 times the atoms changed r²SCAN's binding by 0.025 eV (3%) on average, and by up to 0.08 eV (20%) for a charged dopant in GaAs. In 5, a longer line changed it by 0.016 eV (1%) on average. In 29 random cases, two searches from different seeds, one twice as wide and neither with exchanges of atoms, gave main values within 0.05 eV in 25. For a vacancy and an interstitial in SiC they differed by 0.6 and 0.7 eV (19 and 66%). In 6 cases the energy at some charge differed by over 0.1 eV, so the other charges and the levels are less sure. On 67 bindings in 14 semiconductors, r²SCAN in VASP differed by 0.024 eV (2%) on average, and at most by 0.18 eV (43%), for Cu in InP. That leaves out five in which VASP ended in another spin state, and those in which it gave no value. In 58 tests of r²SCAN, PBEsol and RPBE on small cells, these settings gave forces within 0.5% of those at 600 eV with the default cores.", "doubts": ["A charged defect's binding here includes the electrostatic potential of a charged line, which depends on the distance to the other core, and in a real crystal on its screening.", "Some of these results are doubtful; see the notes after them."], "charge": {"at_the_core": 1, "in_the_perfect_crystal": 1}, "binding_energy_eV": {"r²SCAN": 1.09, "HSE06": 1.03, "dielectric-dependent r²SCAN hybrid": 1.03}, "agreement": "All find attraction. They span 0.06 eV, or 6% of their mean size.", "by_charge": {"+3": {"r²SCAN at the core": "2 In at 1.91–2.09 Å from the defect's middle, 0.0 μB, but not stable while the clean core is neutral, so the core itself may hold these carriers", "r²SCAN in the perfect crystal": "4 In at 3.13–3.14 Å from the defect's middle, 0.0 μB, and metastable, as freeing carriers to a band gains 0.08 eV"}, "+2": {"r²SCAN at the core": "2 In at 1.94–2.18 Å from the defect's middle, 1.0 μB, but not stable while the clean core is neutral, so the core itself may hold these carriers", "r²SCAN in the perfect crystal": "4 In at 2.68–2.86 Å from the defect's middle, 1.0 μB, and metastable, as freeing carriers to a band gains 0.20 eV"}, "+1": {"r²SCAN at the core": "4 In at 1.63–2.40 Å from the defect's middle, 0.0 μB", "r²SCAN in the perfect crystal": "3 In at 2.16–2.86 Å from the defect's middle, 0.0 μB", "binding_eV": {"r²SCAN": 1.09, "HSE06": 1.03}}, "0": {"r²SCAN at the core": "3 In at 1.85–2.42 Å from the defect's middle, 1.0 μB", "r²SCAN in the perfect crystal": "4 In at 2.28–2.29 Å from the defect's middle, 1.0 μB", "binding_eV": {"r²SCAN": 1.05, "HSE06": 1.1}}, "−1": {"r²SCAN at the core": "4 In at 2.08–2.28 Å from the defect's middle, 0.0 μB", "r²SCAN in the perfect crystal": "4 In at 2.20–2.21 Å from the defect's middle, 0.0 μB", "binding_eV": {"r²SCAN": 1.0, "HSE06": 1.04}}, "−2": {"r²SCAN at the core": "not calculated", "r²SCAN in the perfect crystal": "4 In at 2.11 Å from the defect's middle, 1.0 μB, and metastable, as freeing carriers to a band gains 0.55 eV"}, "−3": {"r²SCAN at the core": "changes the other dislocation's bonds, probably by passing carriers to it", "r²SCAN in the perfect crystal": "4 In at 2.02–2.03 Å from the defect's middle, 0.0 μB, and metastable, as freeing carriers to a band gains 1.07 eV"}}, "charge_levels": {"about": "Transitions between the charges that count, in eV above the perfect crystal's valence edge, so with no shallow, hydrogen-like ones. HSE06 has only the charges that r²SCAN makes stable, or nearly so, in or near its gap, at the core or in the crystal. The core's are given only within the window in which the clean core stays neutral, as judged by the clean array's bands and by opening a bond to trap two carriers.", "r²SCAN": {"crystal's_gap": 1.03, "in_the_perfect_crystal": {"+1/−1": 0.76}, "window": [0.56, 1.01], "at_the_core": {"+1/−1": 0.8}, "binding_eV_with_the_Fermi_level_at_the_window's_ends": [1.09, 1.0]}, "HSE06": {"crystal's_gap": 1.36, "in_the_perfect_crystal": {"+3/+1": 0.28, "+1/−1": 1.07}, "window": [0.83, 1.33], "at_the_core": {"+1/−1": 1.06}, "binding_eV_with_the_Fermi_level_at_the_window's_ends": [1.03, 1.04]}}, "by_place": {"about": "r²SCAN's binding at each unlike place that it relaxed, with the charge +1 there and in the perfect crystal.", "columns": ["x from the core's middle (Å)", "y", "the clean site's volume (% over the crystal's)", "nearest atoms", "binding (eV)"], "rows": [[-2.2, -0.3, -0.8, "4 In at 1.63–2.40 Å from the defect's middle", 1.09], [-2.2, -0.3, -0.8, "2 In at 1.92–2.18 Å from the defect's middle", 1.08], [2.4, -0.3, 0.0, "2 In at 1.95–2.20 Å from the defect's middle", 1.08], [-2.2, -0.3, -0.8, "4 In at 2.05–2.36 Å from the defect's middle", 1.01], [0.1, 3.3, -0.6, "3 In at 2.04–2.24 Å from the defect's middle", 0.97], [-2.2, -0.3, -0.8, "3 In at 2.19–2.53 Å from the defect's middle", 0.91], [-0.5, -3.6, 3.9, "2 In at 2.08–2.29 Å from the defect's middle", 0.46], [9.2, -10.6, 0.0, "3 In at 2.30–2.34 Å from the defect's middle", -0.01, "between the dislocations"]]}, "structures_in_r²SCAN": {"about": "Of the main states. Atoms are given in Å from the middle of the defect, with z along the line, and at the core y normal to {111}. The crystal's nearest neighbours are 2.56 Å apart.", "clean_core": {"period_ang": 8.35, "in_8.35_ang_of_line": {"rings_of_3_4_5_or_7_atoms": {"5": 3}, "atoms_without_their_four_usual_neighbours": {"In bonded to 1 In and 3 P": 2}}, "shortest_and_longest_bonds_ang": {"In–P": [2.51, 2.65], "In–In": [2.8, 2.8]}, "least_and_greatest_bond_angle_deg": [89, 128]}, "at_the_core": {"ang_from_the_core's_middle": 2.2, "side": "level with its middle", "clean_site's_Voronoi_volume_percent_over_the_crystal's": -0.8, "clean_site's_neighbours": {"In": 4}, "electron's_potential_energy_at_the_clean_site_over_the_far_atoms'_eV": 0.31, "nearest_atoms": "4 In at 1.63–2.40 Å from the defect's middle", "ang_off_its_site": 0.23, "host_atoms_that_moved_over_0.3_bonds": 2, "moment_added_to_the_cell_muB": 0.0, "charge_correction_eV": 0.06, "atoms": ["In -0.79 0.43 1.35", "In 1.85 1.17 -0.27", "In -0.78 1.02 -1.91", "In 0.23 -2.31 0.62", "In 2.02 1.07 2.76", "P -1.18 3.17 1.62", "P 1.56 -3.15 -1.53", "P -3.25 0.07 -2.04", "P -3.33 0.03 2.07", "P -2.08 -3.41 0.24", "P 0.12 0.04 -4.15", "P 4.15 0.12 -1.08", "P 2.28 3.67 -0.61", "P -1.27 3.49 -2.47", "P 1.71 -3.30 2.56", "In -3.25 -2.50 -1.88", "In 0.40 -2.51 -3.79"]}, "in_the_perfect_crystal": {"nearest_atoms": "3 In at 2.16–2.86 Å from the defect's middle", "ang_off_its_site": 0.0, "host_atoms_that_moved_over_0.3_bonds": 0, "moment_added_to_the_cell_muB": 0.0, "charge_correction_eV": 0.06, "atoms": ["In -1.04 0.57 -1.80", "In -0.08 -2.16 -0.14", "In 2.70 0.94 -0.03", "In -1.38 0.94 2.35", "P -1.16 3.21 -2.01", "P 1.13 -3.27 1.94", "P -3.56 -0.02 -2.06", "P -2.38 -3.35 -0.02", "P 0.00 -0.02 -4.11", "P 1.17 -3.35 -2.08", "P 3.61 -0.01 2.11", "P 2.40 3.43 0.00", "P -1.20 3.43 2.08", "P 0.02 -0.01 4.20", "P 3.63 -0.02 -2.14", "P -3.67 -0.03 2.08"]}}, "notes_on_the_results": {"doubts": ["Atoms over two bonds from the defect moved by up to 1.4 Å, so the core has shifted or been rebuilt, and the value holds for one defect in each 17 Å of line."]}, "run_times": ["r²SCAN relaxation of the host alone in the dipole's cell, with a search for lower electronic states, in our DFT code (576 atoms): 53 s on one H100.", "a search of a defect's sites and shapes, with the learned potential PET-MAD, 2 runs (576 atoms): 226 to 276 s each on 16 vCPUs (AMD EPYC).", "r²SCAN relaxation of the defect in the dipole's cell, with a search for lower electronic states, in our DFT code, 29 runs (575 atoms): 50 to 192 s each on one H100.", "relaxations with a learned potential, and not DFT, 21 runs (575 atoms): 4 to 14 s each on one shared H100.", "HSE06 single point of the defect in the dipole's cell, with a search for lower electronic states, in our DFT code, 5 runs (575 atoms): 120 to 124 s each on one H100.", "HSE06 single point of the host alone in the dipole's cell, with a search for lower electronic states, in our DFT code (576 atoms): 116 s on one H100.", "r²SCAN relaxation of carriers that the clean core traps, in the dipole's cell, with a search for lower electronic states, in our DFT code, 2 runs (576 atoms): 49 to 128 s each on one H200.", "HSE06 single point of carriers that the clean core traps, in the dipole's cell, with a search for lower electronic states, in our DFT code (576 atoms): 108 s on one H200.", "dielectric-dependent r²SCAN hybrid single point of the defect in the dipole's cell, with a search for lower electronic states, in our DFT code (575 atoms): 162 s on one H100.", "dielectric-dependent r²SCAN hybrid single point of the host alone in the dipole's cell, with a search for lower electronic states, in our DFT code (576 atoms): 146 s on one H200.", "r²SCAN relaxation of the host alone in the perfect supercell, with a search for lower electronic states, in our DFT code (576 atoms): 46 s on one H100.", "r²SCAN relaxation of the defect in the perfect supercell, with a search for lower electronic states, in our DFT code, 29 runs (575 atoms): 47 to 193 s each on one H100.", "HSE06 single point of the defect in the perfect supercell, with a search for lower electronic states, in our DFT code, 4 runs (575 atoms): 118 to 126 s each on one H100.", "HSE06 single point of the host alone in the perfect supercell, with a search for lower electronic states, in our DFT code (576 atoms): 111 s on one H200.", "dielectric-dependent r²SCAN hybrid single point of the defect in the perfect supercell, with a search for lower electronic states, in our DFT code (575 atoms): 163 s on one H100.", "dielectric-dependent r²SCAN hybrid single point of the host alone in the perfect supercell, with a search for lower electronic states, in our DFT code (576 atoms): 148 s on one H200."]}